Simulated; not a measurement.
{"formula": "V3B2", "space_group": "P4/mbm", "property": "dilute substitutional solute", "of": {"solute": "O", "on_the_site_of": "B"}, "method": {"name": "r²SCAN supercell, relaxed in a fixed cell and corrected for its strain", "program": "dft", "known_error": "In pure non-magnetic metals, plain r²SCAN missed 22 measured heats of solution by 0.13 eV on average and up to 0.5, 32 changes of volume by 0.6 Å³ and up to 3.8, with transition metals' the worst, and 18 bindings with a vacancy by 0.07 eV and up to 0.2, and all three heats at saturation were 0.3 to 0.7 eV too high; no compound was checked."}, "notes": ["One atom of O took the place of one of B in a supercell of 80 atoms that repeats every 10.1 Å, and the atoms were relaxed in the fixed cell."], "values": {"replaces": "B", "heat_of_solution_from_its_element_eV": -2.21, "chemical_potential_of_the_replaced_atom_for_that_heat_from_its_element_eV": -1.99, "heat_of_solution_at_saturation_eV": 2.35, "change_of_volume_Å3_per_solute_atom": -0.1}, "structure": {"cell": {"a": 5.701, "c": 3.007}, "sites": [["V", "2a", 0, 0, 0], ["V", "4h", 0.1783, 0.6783, 0.5], ["B", "4g", 0.3892, 0.8892, 0]], "relaxed_in": "r²SCAN", "starting_structure": "a measured one from the Crystallography Open Database"}, "ground_state": {"method": "r²SCAN", "program": "dft", "energy_above_hull_meV_per_atom": 0, "magnetic_order": "none"}, "notes_on_the_results": {"notes": ["Its heat of solution on B is −2.21 eV, counted from O₂ molecules, so dissolving it gives off heat. That is for the growth of the host that favours the solute most, with a chemical potential, counted from the element at 0 K, of −1.99 eV for B, in equilibrium with elemental V. At saturation the heat on B is 2.35 eV, with chemical potentials, counted from the elements at 0 K, of −4.45 eV for O and −1.87 eV for B, in equilibrium with solid V₅O₆ from our own calculations and solid V₇O₃ from the Materials Project. That heat depends on how stable solid V₅O₆ really is, for which only a predicted structure was used. The higher the heat at saturation, the less dissolves there. The other elements' sites weren't calculated, and may be cheaper.", "Relaxing moves the nearest atom, B, by 0.21 Å outwards. The O ends 0.36 Å off the site, and as nearest neighbours has 8 V at 2.05 to 2.43 Å and 1 B at 2.36 Å. By the cell's stress and the host's bulk modulus, each atom of O would hardly change the crystal's volume, by −0.1 Å³. This state has no moments, and no run started with one on the solute.", "No site between the atoms was calculated. The cell was relaxed again after the O had been pushed 0.3 Å off its place, so that no symmetry could hold it. That gained no more than 0.02 eV. A lower form may still have been missed. Zero-point motion and the entropy of vibrations are left out."]}, "run_times": {"this_property": ["Choice of a supercell: 3 s on 16 vCPUs (AMD EPYC).", "r²SCAN single point, 3 runs (10 atoms, 1,536 k-points): 16 to 19 s each on 4 vCPUs (AMD EPYC), summing to 54 s.", "r²SCAN single point, 2 runs (80 atoms): 64 s (3×3×3 k-mesh, spin-polarised) and 2.1 min (192 k-points) on 16 vCPUs (AMD EPYC).", "r²SCAN relaxation in a fixed cell, 3 runs (80 atoms, 3×3×3 k-mesh): from 37 s (4 steps) to 1.8 min (6 steps) on 16 vCPUs (AMD EPYC), summing to 3.4 min.", "Together these used 1.8 vCPU-hours.", "Its runs, timed or not, include those on the perfect crystal, but not any shared ones behind its elements' energies and its competing phases."]}}